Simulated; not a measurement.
{"formula": "BiCrO4", "space_group": "P2/c", "property": "electric field gradients and quadrupole couplings", "method": {"name": "r²SCAN+U+rVV10 (U = 1 eV on Cr)", "program": "dft", "known_error": "In our tests on 74 crystals, none a known magnet or with a U, 83 quadrupole couplings lay typically 10% from the measured ones, but small ones can be far off, and in four salts with nearly degenerate d orbitals Fe's Mössbauer splittings were mostly 1.6 to 3 times too large."}, "notes": ["The gradients are for atoms at rest. Vzz is the tensor's principal value of largest size. A coupling is the size of eQVzz/h, for the isotope's tabulated quadrupole moment Q (Stone, IAEA, INDC(NDS)-0833, 2021, and for Bi arXiv:2503.19488). A site's number counts its element's sites in the structure's order. The gradients are calculated with harder PAW data than usual, which can change the gradients at elements other than Bi by about a tenth.", "Spin–orbit coupling is left out, which can move the gradients at and beside Bi. In our tests it moved some heavy elements' by next to nothing, and Bi's in Bi₂Se₃ by over half.", "The gradients are those of the magnetic state, whose order, uneven filling of the orbitals or slight distortion can give a site a gradient or an asymmetry that the structure's symmetry forbids. Where it makes a site's atoms differ, the largest is given. An NQR line leaves out the hyperfine field of that order, which would split it.", "The remaining notes are on the crystal's structure and ground state.", "r²SCAN+U+rVV10 can choose the wrong magnetic order, or give one to a crystal that really has none."], "caution": "Some of these results are doubtful; see the notes after them.", "values": {"sites": {"Bi1": {"Vzz_1e21_V_per_m2": -6.45, "asymmetry": 0.83, "Vzz_axis": "along b", "isotope": "209Bi", "quadrupole_coupling_size_MHz": 65.8, "highest_NQR_line_MHz": 10.3}, "Bi2": {"Vzz_1e21_V_per_m2": 32.7, "asymmetry": 0.67, "Vzz_axis": "at 90° to its shortest bond (to O)", "isotope": "209Bi", "quadrupole_coupling_size_MHz": 334, "highest_NQR_line_MHz": 53.5}, "Cr1": {"Vzz_1e21_V_per_m2": -2.83, "asymmetry": 0.0, "isotope": "53Cr", "quadrupole_coupling_size_MHz": 10.3, "highest_NQR_line_MHz": 5.14}, "Cr2": {"Vzz_1e21_V_per_m2": -4.76, "asymmetry": 0.24, "isotope": "53Cr", "quadrupole_coupling_size_MHz": 17.3, "highest_NQR_line_MHz": 8.72}, "O1": {"Vzz_1e21_V_per_m2": -3.6, "asymmetry": 0.99, "isotope": "17O", "quadrupole_coupling_size_MHz": 2.23, "highest_NQR_line_MHz": 0.59}, "O2": {"Vzz_1e21_V_per_m2": -5.6, "asymmetry": 0.85, "isotope": "17O", "quadrupole_coupling_size_MHz": 3.47, "highest_NQR_line_MHz": 0.94}, "O3": {"Vzz_1e21_V_per_m2": 3.01, "asymmetry": 0.84, "isotope": "17O", "quadrupole_coupling_size_MHz": 1.87, "highest_NQR_line_MHz": 0.506}, "O4": {"Vzz_1e21_V_per_m2": 6.45, "asymmetry": 0.71, "isotope": "17O", "quadrupole_coupling_size_MHz": 3.99, "highest_NQR_line_MHz": 1.11}}}, "structure": {"cell": {"a": 5.94, "b": 10.721, "c": 5.922, "beta": 113.45}, "sites": [["Bi", "2e", 0, 0.1063, 0.25], ["Bi", "2f", 0.5, 0.3463, 0.25], ["Cr", "2e", 0, 0.6232, 0.25], ["Cr", "2f", 0.5, 0.8755, 0.25], ["O", "4g", 0.086, 0.2896, 0.0039], ["O", "4g", 0.2251, 0.0381, 0.6587], ["O", "4g", 0.2408, 0.4607, 0.7899], ["O", "4g", 0.4191, 0.2096, 0.4736]], "relaxed_in": "r²SCAN+U+rVV10 (U = 1 eV on Cr)", "starting_structure": "a calculated one from the Alexandria database"}, "ground_state": {"method": "r²SCAN+U+rVV10", "program": "dft", "energy_above_hull_meV_per_atom": 59, "magnetic_order": "ferromagnetic", "kind_of_order_is_decided_in_this_method": false}, "notes_on_the_results": {"notes": ["By Löwdin's projections, Bi1's p orbital along the axis of Vzz holds 0.52 electrons, and the two across it 0.50 each on average; Bi2's p orbital along the axis of Vzz holds 0.45 electrons, and the two across it 0.52 each on average. These counts move charge from anions to cations, so they compare only between sites with like neighbours, and to about 0.03 electron. In our tests an imbalance of under 0.2 electron followed the gradient poorly.", "At Cr1, Cr2, O1, O2, O3 and O4, a coarser mesh of k-points may change the gradient by up to a quarter, or by 0.04 × 10²¹ V/m² where it is small.", "Where the asymmetry is near 1, Vzz's sign and axis say little.", "The remaining notes are on the crystal's structure and ground state.", "Another structure of this formula, one built by analogy with a form of BiVO₄, in space group I4_1/a, lies 7 meV per atom below the crystal.", "The magnetic order is undecided, since the lowest states are too close to rank with confidence.", "The gap depends on the order: in r²SCAN+U+rVV10 and on the same k-points, another state, with opposed spins and no net moment, has a gap of 0.51 eV.", "The electrons with a U may settle in several states, and this is the lowest that a search found in this cell.", "The crystal comes out as a metal with its U, which suits insulators: a U favours moments, and an order of charges or orbitals that would open a gap can be missed."]}, "run_times": {"this_property": ["r²SCAN+U+rVV10 single point with electric field gradients (24 atoms, 600 k-points, spin-polarised, 800 eV cutoff): 3.5 min on 32 vCPUs (AMD EPYC).", "r²SCAN+U+rVV10 single point with electric field gradients (24 atoms, 280 k-points, spin-polarised, 800 eV cutoff): 4.2 min on 16 vCPUs (AMD EPYC).", "r²SCAN+U+rVV10 single point (24 atoms, 288 k-points, spin-polarised): 2.0 min on 16 vCPUs (AMD EPYC).", "Together these used 3.5 vCPU-hours."]}}